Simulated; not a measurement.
{"formula": "Ga5As3S3", "space_group": "Pmm2", "property": "point defect", "of": {"defect": "interstitial S"}, "method": {"name": "r²SCAN supercell at one k-point, searched from several starting structures in PBEsol, corrected for its size, and set against HSE06's band edges", "program": "VASP 6.6.1, with our DFT code for the band edges and the permittivity, and pydefect 0.10.1 for the correction"}, "notes": ["Charges from 0 to −2 were calculated, in a supercell of 55 atoms whose images lie 9.6 Å apart. There, at one mean-value k-point, away from Γ, VASP relaxed nine defect structures with PBEsol, and then, with r²SCAN, the best at each charge that the defect held. A relaxation stops, often at its first step in the second functional, once it is predicted to gain under 4 meV more in the first or 8 meV in the second, and that gain is counted. One that runs out of steps may have up to 50 meV left. The size correction (after Kumagai and Oba) uses a static permittivity of 10.2 to 12.7 by axis.", "The remaining notes are on the crystal's structure and ground state.", "The gap in r²SCAN is typically 20 to 30% too narrow, by our tests."], "caution": "Some of these results are doubtful; see the notes after them.", "structure": {"cell": {"a": 3.884, "b": 11.606, "c": 5.577}, "sites": [["Ga", "1a", 0, 0, 0], ["Ga", "2g", 0, 0.3454, 0.0274], ["Ga", "2h", 0.5, 0.1748, 0.5042], ["As", "1c", 0.5, 0, 0.2597], ["As", "2g", 0, 0.1767, 0.7627], ["S", "1b", 0, 0.5, 0.7964], ["S", "2h", 0.5, 0.3401, 0.2738]], "relaxed_in": "r²SCAN", "starting_structure": "a calculated one, made by putting other elements into a structure from the Materials Project or the Crystallography Open Database and relaxing it with the learned potential PET-OMat"}, "values": {"host_band_gap_eV": 1.71, "stable_charges": [0, -2], "further_charges_may_be_stable": true, "transition_levels": [{"charges": "0/-2", "above_valence_band_eV": 1.54, "below_conduction_band_eV": 0.17}], "formation_energy_with_fermi_level_at_valence_band_top_eV": {"0": 2.24, "-2": 5.31}, "formation_energy_with_fermi_level_in_mid_gap_eV": 2.24, "growth_for_these_energies": {"favours_the_defect": "most", "chemical_potentials_from_elements_at_0_K_eV": {"S": -0.75}, "in_equilibrium_with": ["the phases into which the crystal would decompose, in its place", "elemental As", "solid GaAs from the Materials Project", "solid Ga₂S₃ from the Materials Project"]}, "opposite_growth": {"chemical_potentials_from_elements_at_0_K_eV": {"S": -0.95}, "in_equilibrium_with": ["the phases into which the crystal would decompose, in its place", "solid Ga₂S₃ from the Materials Project", "solid GaS from the Materials Project"], "adds_to_formation_energy_eV": 0.2}}, "ground_state": {"method": "r²SCAN", "program": "our DFT code", "energy_above_hull_meV_per_atom": 20, "magnetic_order": "none"}, "notes_on_the_results": {"notes": ["Aligned by the mean electrostatic potential, HSE06's valence-band top lies 0.19 eV below r²SCAN's, and its conduction-band bottom 0.23 eV above r²SCAN's, whose gap is 1.29 eV with the supercell's settings. Unless it is said below, a deep level stays put while those edges move, so its depth changes by that edge's shift.", "The level (0/−2) takes more than one electron at once (negative U), and there the charge −1 lies 0.36 eV higher with its hole self-trapped (and its self-interaction taken out).", "At a charge of −2, it has 3 Ga at 2.24 to 2.35 Å, and 2 S atoms have moved 0.8 to 0.9 Å away from it. At a charge of 0, it has 2 S at 2.30 to 2.57 Å and 2 Ga at 2.53 to 2.61 Å, and one S atom has moved 0.9 Å away from it.", "These energies put the crystal 20 meV per atom above its competing phases of other formulas, which is within the functional's error, so it is taken as level with them, which narrows the chemical potentials' range or fixes them. From its element at 0 K, whatever else that would form, it costs 0.75 eV less.", "The following capture's numbers are only for information, and aren't settled, since one of its two states is never stable. At a charge of −1 the defect can capture an electron from the conduction-band bottom, which frees 0.54 eV. The atoms then move, by 4.9 amu^½ Å in mass-weighted distance, and give 0.60 eV to phonons, which is more than that, so it gives off no light. Of that relaxation, 0.05 eV is the correction for the cell's size, mostly for the ions' polarisation beyond it. The motion and its forces are only those within the cell. By the forces that set off that motion, the phonons' mean energy is 31 meV, and so the Huang–Rhys factor is 19. The two states' parabolas cross 0.00 eV up, which is the classical barrier to capture without light. Any error in HSE06's gap passes into these energies. This capture is at the level (−1/−2), 1.17 eV above the valence-band top and 0.54 eV below the conduction-band bottom. That isn't among the levels above, since the state at a charge of −1 misses being stable by 0.36 eV where it comes nearest. In that state the hole traps itself. It is shared by two S, which close from 2.86 to 2.57 Å and hold 29% and 22% of its orbital.", "No run was made at a positive charge, since the search stops where PBEsol shows no level of the defect's own for more holes, so such a state isn't ruled out. That near the conduction-band bottom, and at so high a charge, (0/−2) may not lie in the gap at all, given the error of the correction for the cell's size.", "With the Fermi level at the valence-band top, the formation energy is 4.14 eV at a charge of −1. By these runs that charge is never stable.", "The level (0/−2) lies inside r²SCAN's own conduction band, and would leave the gap if it moved with that edge to HSE06's. Only its likeliest places were calculated, so a lower one may have been missed. Only the nearest neighbours are listed, so longer bonds may be left out."], "on_the_method": {"known_error": "This sort of defect wasn't checked systematically, but donors' levels deeper than 0.1 eV were 0.4 eV from measured ones on average, and anion vacancies' 0.6 eV; formation energies were 0.5 eV off for Schottky and Frenkel pairs, nearly all in halides, and a like calculation of neutral oxygen vacancies was 0.8 eV off."}}, "run_times": {"this_property": ["Our DFT code, r²SCAN single point (11 atoms, 32 k-points): 12 s on 4 vCPUs (Intel Xeon).", "Our DFT code, HSE06 single point with band energies (11 atoms, 64 k-points, bands at 4 k-points): 1.8 min on 16 vCPUs (AMD EPYC).", "Our DFT code, r²SCAN single point with band energies (11 atoms, 72 k-points, bands at 4 k-points): 20 s on 4 vCPUs (Intel Xeon).", "Our DFT code, r²SCAN DFPT Γ-point phonons, permittivity and Born charges with their ground state (11 atoms, 100 k-points, further k-points of its own for the field's response): 2.2 min on 16 vCPUs (Intel Xeon).", "pydefect, finite-size charge corrections, 14 runs: 2 to 5 s each on 4 vCPUs, summing to 45 s.", "Its runs, timed or not, include those on the perfect crystal, and any on an element, but not those behind its hull of competing phases."]}}